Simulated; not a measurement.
{"formula": "Rb2MgVBr6", "space_group": "R-3m", "property": "electric field gradients and quadrupole couplings", "method": {"name": "r²SCAN+U+rVV10 (U = 1 eV on V)", "program": "dft", "known_error": "In our tests on 74 crystals, none a known magnet or with a U, 83 quadrupole couplings lay typically 10% from the measured ones, but small ones can be far off, and in four salts with nearly degenerate d orbitals Fe's Mössbauer splittings were mostly 1.6 to 3 times too large."}, "notes": ["The gradients are for atoms at rest. Vzz is the tensor's principal value of largest size. A coupling is the size of eQVzz/h, for the isotope's tabulated quadrupole moment Q (Stone, IAEA, INDC(NDS)-0833, 2021). A site's number counts its element's sites in the structure's order.", "The gradients are those of the magnetic state, whose order, uneven filling of the orbitals or slight distortion can give a site a gradient or an asymmetry that the structure's symmetry forbids. Where it makes a site's atoms differ, the largest is given. An NQR line leaves out the hyperfine field of that order, which would split it.", "The remaining notes are on the crystal's structure and ground state.", "In our tests on five chlorides and bromides, the gap in r²SCAN with a U was up to 1.5 eV too narrow.", "r²SCAN+U+rVV10 can choose the wrong magnetic order, or give one to a crystal that really has none."], "values": {"sites": {"Rb1": {"Vzz_1e21_V_per_m2": 1.07, "asymmetry": 0.0, "isotope": "87Rb", "quadrupole_coupling_size_MHz": 3.44, "highest_NQR_line_MHz": 1.72}, "Rb2": {"Vzz_1e21_V_per_m2": 0.58, "asymmetry": 0.0, "isotope": "87Rb", "quadrupole_coupling_size_MHz": 1.86, "highest_NQR_line_MHz": 0.93}, "Mg1": {"Vzz_1e21_V_per_m2": -0.028, "asymmetry": 0.01, "isotope": "25Mg", "quadrupole_coupling_size_MHz": 0.135, "highest_NQR_line_MHz": 0.04}, "Mg2": {"Vzz_1e21_V_per_m2": -0.21, "asymmetry": 0.0, "isotope": "25Mg", "quadrupole_coupling_size_MHz": 1.01, "highest_NQR_line_MHz": 0.303}, "V": {"Vzz_1e21_V_per_m2": -0.028, "asymmetry": 0.09, "isotope": "51V", "quadrupole_coupling_size_MHz": 0.036, "highest_NQR_line_MHz": 0.008}, "Br1": {"Vzz_1e21_V_per_m2": -11.5, "asymmetry": 0.68, "Vzz_axis": "at right angles to c", "isotope": "79Br", "quadrupole_coupling_size_MHz": 85.6, "highest_NQR_line_MHz": 46.0}, "Br2": {"Vzz_1e21_V_per_m2": 19.6, "asymmetry": 0.01, "Vzz_axis": "along its bonds to Mg and V", "isotope": "79Br", "quadrupole_coupling_size_MHz": 146, "highest_NQR_line_MHz": 73.0}}}, "structure": {"cell": {"a": 7.44, "c": 37.439}, "sites": [["Rb", "6c", 0, 0, 0.1226], ["Rb", "6c", 0, 0, 0.2926], ["Mg", "3a", 0, 0, 0], ["Mg", "3b", 0, 0, 0.5], ["V", "6c", 0, 0, 0.415], ["Br", "18h", 0.1642, 0.8358, 0.4572], ["Br", "18h", 0.1669, 0.8331, 0.6257]], "relaxed_in": "r²SCAN+U+rVV10 (U = 1 eV on V)", "starting_structure": "a calculated one from the Alexandria database"}, "ground_state": {"method": "r²SCAN+U+rVV10", "program": "dft", "energy_above_hull_meV_per_atom": 23, "magnetic_order": "antiferromagnetic"}, "notes_on_the_results": {"notes": ["By Löwdin's projections, Br1's p orbital along the axis of Vzz holds 1.95 electrons, and the two across it 1.85 each on average; Br2's p orbital along the axis of Vzz holds 1.80 electrons, and the two across it 1.95 each on average. These counts move charge from anions to cations, so they compare only between sites with like neighbours, and to about 0.03 electron. In our tests an imbalance of under 0.2 electron followed the gradient poorly."]}, "run_times": {"this_property": ["r²SCAN+U+rVV10 single point with electric field gradients (40 atoms, 64 k-points, spin-polarised): 78 s on 16 vCPUs (Intel Xeon).", "r²SCAN+U+rVV10 single point (40 atoms, 64 k-points, spin-polarised): 2.5 min on 16 vCPUs (Intel Xeon).", "Together these used 61 vCPU-minutes."]}}